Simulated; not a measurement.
{"formula": "Sr2Mg2Ni15", "space_group": "R-3m", "property": "relaxed structure and formation energy", "method": {"name": "r²SCAN", "program": "dft", "known_error": "On magnetic metals in our tests, it missed measured formation enthalpies by 0.08 eV per atom and volumes by 2% on average. Its competing phases and elements may have used any of our builds. Put on one zero, their energies agreed within 0.13 meV per atom in nine of ten, but about one magnetic run in fifty ended in another state."}, "notes": ["A learned potential took the relaxation's first steps, and DFT finished it. No distortion of lower symmetry was looked for, except any that an order of spins or orbitals brings, so the crystal may be unstable against one.", "The hull is built from a list of measured and predicted phases of these elements, in the same method. Most of those were relaxed by a learned potential and then loosely by DFT, which in a few left the potential's cell as it was.", "In our tests the cohesive energies of 22 transition metals missed by 0.4 eV per atom on average, and a compound carries its elements' errors in proportion.", "The states at the Fermi level are averaged over about 0.1 eV.", "A label such as Ni1 counts that element's sites, in the structure's order.", "Our list of phases has no other structure of this formula, so none was compared.", "r²SCAN can give a metal moments that are too large, or that the real one lacks, and can choose the wrong order."], "values": {"formation_energy_eV_per_atom": -0.01, "energy_above_hull_meV_per_atom": 56, "cohesive_energy_eV_per_atom": 4.05, "band_gap_eV": 0.0, "states_at_fermi_level_per_eV_per_atom": 0.96, "unenhanced_sommerfeld_coefficient_mJ_per_K2_per_mol_of_atoms": 2.25, "density_g_per_cm3": 7.23, "volume_Å3_per_atom": 13.35, "magnetic_order": "ferromagnetic", "kind_of_order_is_decided_in_this_method": true, "net_moment_μB_per_formula_unit": 6.85, "dimensions_of_bonding": 3, "is_polar": false, "nearest_neighbours_Å": {"Ni–Ni": 2.4, "Mg–Mg": 2.55, "Sr–Ni": 3.0}, "neighbours": {"Sr": "18 Ni at 3.00 to 3.34 Å, 1 Mg at 3.02 Å and 1 Sr at 3.61 Å", "Mg": "1 Mg at 2.55 Å, 12 Ni (3 at 2.56, 3 at 2.57 and 6 at 2.78 Å) and 1 Sr at 3.02 Å", "Ni1": "8 Ni (4 at 2.40 and 4 at 2.44 Å), 2 Mg at 2.56 Å and 2 Sr at 3.34 Å [icosahedron]", "Ni2": "8 Ni at 2.40 to 2.61 Å, 2 Mg at 2.78 Å and 2 Sr at 3.03 Å [distorted icosahedron]", "Ni3": "8 Ni (2 at 2.44, 4 at 2.50 and 2 at 2.61 Å), 1 Mg at 2.57 Å and 3 Sr (1 at 3.00, 1 at 3.14 and 1 at 3.23 Å) [distorted icosahedron]"}, "lowest_mixture_of_other_formulas": [{"formula": "Ni", "share_of_atoms": 0.421}, {"formula": "MgNi2", "space_group": "P6_3/mmc", "share_of_atoms": 0.316, "formation_energy_eV_per_atom": -0.167, "structure_is_from": "the Materials Project"}, {"formula": "Sr2Ni3", "space_group": "P-3m1", "share_of_atoms": 0.263, "formation_energy_eV_per_atom": -0.048, "structure_is_from": "OQMD"}], "energy_above_that_mixture_meV_per_atom": 56}, "structure": {"cell": {"a": 8.486, "c": 12.206}, "sites": [["Sr", "6c", 0, 0, 0.3522], ["Mg", "6c", 0, 0, 0.1046], ["Ni", "9d", 0.5, 0, 0.5], ["Ni", "18f", 0.2911, 0, 0], ["Ni", "18h", 0.1644, 0.8356, 0.1766]], "relaxed_in": "r²SCAN", "before_relaxation": {"source": "a calculated one from the Alexandria database", "space_group": "R-3m", "cell": {"a": 8.56, "c": 12.353}, "sites": [["Sr", "6c", 0, 0, 0.3514], ["Mg", "6c", 0, 0, 0.1044], ["Ni", "9d", 0.5, 0, 0.5], ["Ni", "18f", 0.2917, 0, 0], ["Ni", "18h", 0.1649, 0.8351, 0.1766]]}}, "notes_on_the_results": {"notes": ["The formation energy is relative to fcc Sr (ferromagnetic in r²SCAN, unlike the real metal; the moments lower that metal by about 8 meV per Sr atom), hcp Mg and ferromagnetic fcc Ni.", "The relaxed crystal is itself among the listed phases, one from Alexandria."]}, "run_times": {"relaxation_and_ground_state": ["The learned potential PET-OMat, first guess at the structure, which DFT may not use (19 atoms): 14 s on 4 vCPUs (AMD EPYC).", "r²SCAN single point, 2 runs (19 atoms): 23 s (175 k-points, light settings) and 37 s (50 k-points, spin-polarised) on 4 vCPUs (Intel Xeon).", "r²SCAN single point, 15 runs (spin-polarised): from 13 s (19 atoms, 175 k-points, light settings) to 3.1 min (38 atoms, 98 k-points, light settings) on 16 vCPUs, summing to 13 min.", "r²SCAN relaxation, 2 runs (spin-polarised, 5 steps): 38 s (19 atoms, 175 k-points) and 2.5 min (38 atoms, 108 k-points) on 16 vCPUs (Intel Xeon).", "r²SCAN single point with band energies (19 atoms, 400 k-points, bands at 110 k-points, spin-polarised): 90 s on 16 vCPUs (Intel Xeon).", "Together these used 4.8 vCPU-hours."]}}